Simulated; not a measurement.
{"formula": "ZrTaSb", "space_group": "I4/mmm", "property": "Bader charges", "method": {"name": "r²SCAN, with Bader's analysis of the density", "program": "our DFT code", "known_error": "In our tests on over 100 crystals, our DFT code's and VASP's mean charges of an element differed by 0.01 e in the median, and by about 0.3 e at most, in perchlorates, where our DFT code's match a calculation with all the electrons."}, "notes": ["A Bader charge is not an oxidation state: in a salt it's usually smaller, and in an alloy it also counts how the atoms share the space.", "Our own script averages the atoms' charges, and gives any maximum of the density on a bond between two like atoms of a non-metal or metalloid to those atoms.", "Electrons between the atoms, as in an electride, count as an atom's unless the density has a maximum there.", "The values leave out spin–orbit coupling."], "values": {"mean_charges_e": {"Zr": 1.29, "Ta": 0.25, "Sb": -1.54}, "mean_basin_volumes_Å3": {"Zr": 16.4, "Ta": 18.3, "Sb": 28.5}}, "structure": {"cell": {"a": 4.115, "c": 14.929}, "sites": [["Zr", "4e", 0, 0, 0.1646], ["Ta", "4c", 0, 0.5, 0], ["Sb", "4e", 0, 0, 0.3613]], "relaxed_in": "r²SCAN", "starting_structure": "a calculated one, made by putting other elements into a structure from the Materials Project or the Crystallography Open Database and relaxing it with the learned potential PET-OMat"}, "ground_state": {"method": "r²SCAN", "program": "our DFT code", "energy_above_hull_meV_per_atom": 13, "magnetic_order": "none"}, "run_times": {"this_property": ["Our DFT code, r²SCAN single point with Bader charges (6 atoms, 800 k-points): 21 s on 4 vCPUs (AMD EPYC)."]}}